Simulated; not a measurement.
{"fragment": "HCOOH", "formula": "CH2O2", "covered_by": "PF3*, 3 in the cell, or 3.0 a nm²", "face": "Rh(111)", "about": "Part of a network of reactions for the thermal atomic layer deposition of Rh on itself. The slab was cut from the crystal at rev-vdW-DF2's lattice (a = 3.811 Å), and is 6.6 Å thick, with its lowest 50% of atoms held. In rev-vdW-DF2's tests of this slab with Cl, CO and an adatom, a finer k-mesh than the energies' moved an energy of adsorption by up to 0.01 eV (0.6%), a wider cell (where the site was the same) by 0.04 eV (2.1%), and more held layers by 0.06 eV (3.0%), where the percentages are of those energies' mean size. The clean slab has no moment in rev-vdW-DF2, but r²SCAN+rVV10 has a magnetic state that is 3 meV an atom lower, which isn't used.", "method": "Plane-wave PAW DFT in our DFT code. rev-vdW-DF2 made the structures and vibrations, from starts that learned potentials proposed, and r²SCAN+rVV10, optB88-vdW and RPBE are single points on those structures. optB88-vdW is close kin to rev-vdW-DF2, so their agreement shows little. RPBE has no dispersion, so it binds large fragments too weakly, to the slab and to each other. A star marks what is adsorbed. Energies are electronic, with no zero-point energy unless they say so. PET-MAD ran with D3 dispersion. The slab is Rh64, with its lowest 32 atoms held, in a cell of 1.01 nm² by 25 Å, with a dipole correction. Its k-mesh is 2×2 shifted for structures and 3×3 shifted for energies, which are extrapolated from a Gaussian smearing of 0.2 eV. Each energy had a search for lower electronic states. rev-vdW-DF2's also tested for a magnet, and the other methods have spin only where it found one. In a bond or a structure the slab's atoms are marked (s) and the layer's (l), and z is from the slab's highest atom under the layer alone. Atoms count as bonded within 1.22 times the sum of their covalent radii plus 0.1 Å, and hollows of different stacking aren't told apart. Wavenumbers are with the slab held still, so by the reduced mass the stretch of a bond to one of its atoms is too low, by up to about half where that atom is much the lighter. The layer is held still too, so the stretch of a heavy atom's bond to one of its light atoms can be several times too low. The layer's copies are spectators, and whatever the equation names is added to them. Every structure has that same count, which stay whole on the slab but are arranged anew, and its energy is taken against the layer alone, as its own search arranged it, which needn't be the lowest way. What is added can squeeze the spectators into the rest of a small cell, which can cost more than on a wide face at this coverage. Only a metal atom that is added, bare or in a complex, may bond to spectators, and not if one of its ligands is their like. Any other bond to one counts as another species, and so as another step. Whether such a layer would form, or last at a process's temperature, isn't tested here.", "the_layer_alone_in_rev-vdW-DF2": {"copies_by_their_bonds": {"P to 1 Rh": 3}}, "known_errors": ["Against 9 binding energies of H, O and small molecules on Ru, Rh and Ir, derived from measurements, the mean absolute error was 0.33 eV (29% of the mean size) in rev-vdW-DF2, 0.49 (43%) in r²SCAN+rVV10, 0.33 (29%) in optB88-vdW and 0.29 (25%) in RPBE. In rev-vdW-DF2, all of them were too strong. RPBE's error is mostly that of NH₃ and two alkanes, which it binds too weakly or not at all. In rev-vdW-DF2, 7 differences between them of over 0.2 eV (0.61 on average) were 25% off, and 100% had the right sign. So rev-vdW-DF2 missed our pass mark (0.2 eV and 25%, with differences under 50% off and 85% right in sign). Trends between faces are barely tested. No measured case had a halogen, a precursor or a large ligand, or was on Mo or a compound.", "That check is of clean faces. Among spectators only two values were checked, water's binding among O on Ru and CO's barrier to burning among O on Rh (with 0.44 of a layer, against the measured 0.5), and the mean absolute error was 0.18 eV (20% of the mean size) in rev-vdW-DF2, 0.33 (37%) in r²SCAN+rVV10, 0.18 (21%) in optB88-vdW and 0.27 (30%) in RPBE. These are too few for a pass.", "A lower arrangement may exist. A fragment that is no step's reactant has seldom had such a start.", "Of 161 random states and tops on covered faces, a search twice as long from another seed found one lower by over 0.1 eV for 29 (18%), by 1.12 eV at most, and only a higher one for 25. It found one for 1 of the 2 that had none.", "In 14 random cases with no spin in the narrower cells, VASP's r²SCAN+rVV10 gave the saddles' heights over their two ends within 0.008 eV of this program's on average (1.0% of their mean size), and 0.04 eV at worst."], "search": "The learned potential PET-MAD relaxed 72 starts, and then 32 changes to the lowest. Some were set aside, as it broke up (4 starts). Another learned potential relaxed the lowest again. DFT relaxed 5 of the proposed structures.", "reaction": "HCOOH(g) → HCOOH*", "its_energy_eV": {"covered": {"rev-vdW-DF2": -0.81, "r²SCAN+rVV10": -1.02, "optB88-vdW": -0.89, "RPBE": -0.02, "range": "1.00 eV, 146% of their mean size (0.21 eV without RPBE)", "signs": "too near zero to tell"}}, "in_rev-vdW-DF2": {"bonded": "O to 1 Rh", "bonds_to_the_slab_Å": {"O1–Rh(s)": [2.15]}, "own_bonds_Å": {"O1–C2": 1.24, "C2–H3": 1.1, "C2–O4": 1.31, "O4–H5": 1.02}, "bader_charge_e": 0.01, "bader_charges_e": {"O1": -1.11, "C2": 1.57, "H3": 0.11, "O4": -1.08, "H5": 0.52}, "work_function_eV": {"the_layer_alone": 5.61, "with_it": 5.14}, "wavenumbers_cm-1": "62 74 93 146 257 262 657 691 973 1153 1301 1348 1595 2810 3017", "to_the_nearest_spectators_Å": ["C2–F(l) 3.16", "O4–F(l) 3.19", "C2–F(l) 3.41"], "structure_Å": "O1 0.00 0.00 2.05; C2 0.14 0.82 2.96; H3 0.14 0.48 4.01; O4 0.29 2.11 2.85; H5 0.26 2.37 1.86; Rh(s) 0.04 0.31 -0.08; F(l) -2.78 2.03 2.94; F(l) 1.39 5.10 2.93; F(l) 3.02 -1.01 2.89"}, "notes": ["So that value says nothing of the layer's effect, and isn't given."], "run_times": ["a search for a fragment's layers with the learned potential PET-MAD (96 atoms): 1,648 s on 16 vCPUs (AMD EPYC).", "anneals by molecular dynamics, and relaxations with a learned potential, and not DFT (76 atoms): 96 s on one shared H100.", "relaxations with a learned potential, and not DFT, 2 runs (76 to 81 atoms): 1 s each on one shared H100.", "rev-vdW-DF2 relaxation of a slab in our DFT code, 10 runs (76 to 81 atoms): 60 to 444 s each on 16 vCPUs (AMD EPYC, Intel Xeon).", "rev-vdW-DF2 single point on a slab in our DFT code, with a search for lower electronic states, 4 runs (76 to 81 atoms): 34 to 461 s each on 16 vCPUs (AMD EPYC).", "a search for a fragment's poses with the learned potential PET-MAD (69 atoms): 564 s on 16 vCPUs (AMD EPYC).", "a search for a fragment's poses among spectators with the learned potential PET-MAD (81 atoms): 436 s on 16 vCPUs (Intel Xeon).", "r²SCAN+rVV10 single point on a slab in our DFT code, with a search for lower electronic states, 2 runs (76 to 81 atoms): 206 to 227 s each on 16 vCPUs (AMD EPYC).", "optB88-vdW single point on a slab in our DFT code, with a search for lower electronic states, 2 runs (76 to 81 atoms): 82 to 101 s each on 16 vCPUs (AMD EPYC).", "RPBE single point on a slab in our DFT code, with a search for lower electronic states, 2 runs (76 to 81 atoms): 60 to 120 s each on 16 vCPUs (AMD EPYC, Intel Xeon).", "rev-vdW-DF2 force constants of an adsorbate by finite differences in our DFT code (81 atoms): 681 s on 16 vCPUs (Intel Xeon)."]}